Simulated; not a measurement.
{"formula": "CuMnO3", "space_group": "P-1", "property": "lattice thermal conductivity", "of": {"temperature_K": 300}, "method": {"name": "the phonons' Boltzmann equation with three-phonon, four-phonon and isotope scattering but none by spins, and wave-like tunnelling between branches, on forces from r²SCAN+U", "program": "The DFT code, phono3py 4.13 and FourPhonon 1.3, with our own scripts for the force constants", "known_error": "In our test of r²SCAN near 300 K on 44 crystals that are bonded in three dimensions, it lay typically 13% above single crystals' measured values and 50% above polycrystals', and one in ten was off by a factor of 2. None of those was a metal or a magnet, or held hydrogen."}, "notes": ["The conductivity is a mean over directions, for the perfect lattice as it is at 0 K, whether or not that survives to this temperature.", "The force constants were fitted to the forces in 70 randomly displaced supercells, without the long-range forces of Born charges, for which the crystal's gap in r²SCAN+U is too narrow.", "The forces are those of the ferrimagnetic state that was calculated, at 0 K. Heat that the spins carry is left out, and so is their scattering of phonons. That scattering would lower the lattice's part, above all where the spins are disordered. In our test at 300 K, MnF₂, MnO and MnTe, and NiO and Fe₂O₃ with a U, came out at 0.7 to 1.4 times their measured conductivities, but Cr₂O₃ at 3.4 times.", "The strongest bonds set the cubic forces' share, which says little of a loosely held atom.", "The carriers' medians are weighted by the heat that each mode carries, and that of the free path needn't be the product of the other two. These medians follow whichever modes still carry the heat, so more scattering can raise them.", "Branches are counted from the lowest at each wavevector.", "The phonons' mesh has 891 wavevectors, and a listed mode's share of the heat is that of all its equivalent wavevectors together. The modes nearest Γ also stand for the longer waves that the mesh misses, so their shares, and those of the lowest frequencies, depend on the mesh.", "Tunnelling between branches is in the conductivity, and is left out of the shares of the heat and of the medians.", "The crystal is taken as perfectly ordered, and any mixing of its elements on one kind of site, as in a solid solution, would usually lower the conductivity, and greatly if their masses differ widely.", "An element's sites are numbered in the order in which the structure lists them.", "The heat capacity and the diffusivity too are the vibrations' alone.", "Wavevectors q are in the reciprocal axes of the conventional cell.", "The remaining notes are on the crystal's structure and ground state.", "r²SCAN binds monovalent Cu in oxides too weakly against divalent Cu and the metal, by about 0.1 eV for each Cu atom in our test against measurement. So it makes Cu₂O unstable against CuO and Cu, though the real one is stable.", "r²SCAN+U can choose the wrong magnetic order, or give one to a crystal that really has none."], "caution": "The crystal's structure or ground state is in some doubt; see the notes after the results.", "values": {"conductivity_W_per_m_K": 15, "conductivity_by_axis_W_per_m_K": {"a": 17, "b": 16, "c": 15}, "principal_conductivities_W_per_m_K": [9.9, 17, 17], "isotopically_pure_conductivity_W_per_m_K": 15, "conductivity_in_100_nm_grains_W_per_m_K": 8.4, "conductivity_by_axis_within_one_100_nm_grain_W_per_m_K": {"a": 9.4, "b": 9.1, "c": 8.5}, "frequency_below_which_heat_is_carried_in_100_nm_grains_cm-1": {"50%": 111, "90%": 275}, "percent_of_heat_by_the_lowest_three_branches_in_100_nm_grains": 66, "lattice_thermal_diffusivity_mm2_per_s": 4.6, "isochoric_heat_capacity_MJ_per_m3_K": 3.16, "heat_carriers": {"median_free_path_nm": 65, "median_speed_km_per_s": 3.7, "median_lifetime_ps": 14, "percent_of_heat_capacity_that_carries_half_the_heat": 0.72}, "frequency_below_which_heat_is_carried_cm-1": {"50%": 79, "90%": 219}, "percent_of_heat_by_frequency_cm-1": {"0 to 50": 19, "50 to 100": 43, "100 to 150": 17, "150 to 200": 9, "200 to 250": 5, "250 to 300": 3, "over 300": 5}, "percent_of_heat_by_branch": {"1": 22, "2": 31, "3": 26, "4": 3, "5": 4, "6": 3, "7 to 30": 11}, "modes_that_carry_the_most_heat": [{"branch": 3, "at": "q = (1/11, 1/9, 0)", "equivalent_wavevectors": 2, "frequency_cm-1": 68, "speed_km_per_s": 7.8, "lifetime_ps": 47, "percent_of_heat": 3.5}, {"branch": 3, "at": "q = (0, 0, 1/9)", "equivalent_wavevectors": 2, "frequency_cm-1": 58, "speed_km_per_s": 7.3, "lifetime_ps": 49, "percent_of_heat": 3.2}, {"branch": 3, "at": "q = (1/11, 0, 0)", "equivalent_wavevectors": 2, "frequency_cm-1": 51, "speed_km_per_s": 6.9, "lifetime_ps": 48, "percent_of_heat": 2.5}, {"branch": 3, "at": "q = (0, 1/9, 1/9)", "equivalent_wavevectors": 2, "frequency_cm-1": 67, "speed_km_per_s": 7.1, "lifetime_ps": 36, "percent_of_heat": 2.3}, {"branch": 2, "at": "q = (1/11, 1/9, 1/9)", "equivalent_wavevectors": 2, "frequency_cm-1": 42, "speed_km_per_s": 4.3, "lifetime_ps": 100, "percent_of_heat": 2.2}, {"branch": 1, "at": "q = (1/11, 0, −1/9)", "equivalent_wavevectors": 2, "frequency_cm-1": 38, "speed_km_per_s": 4.2, "lifetime_ps": 97, "percent_of_heat": 1.9}, {"branch": 2, "at": "q = (1/11, 0, 0)", "equivalent_wavevectors": 2, "frequency_cm-1": 30, "speed_km_per_s": 4.2, "lifetime_ps": 91, "percent_of_heat": 1.7}, {"branch": 1, "at": "q = (1/11, 1/9, 1/9)", "equivalent_wavevectors": 2, "frequency_cm-1": 35, "speed_km_per_s": 3.6, "lifetime_ps": 100, "percent_of_heat": 1.5}], "heat_capacity_weighted_anharmonic_linewidth_percent_of_frequency": 1.1, "cubic_forces_at_classical_thermal_displacements_percent_of_harmonic": 14, "four_phonon_percent_of_heat_carrying_phonons_scattering": 6, "tunnelling_percent_of_conductivity": 2}, "structure": {"cell": {"a": 4.806, "b": 4.93, "c": 5.175, "alpha": 65.58, "beta": 88.4, "gamma": 62.39}, "sites": [["Cu", "2i", 0.141, 0.2243, 0.4364], ["Mn", "2i", 0.3421, 0.8131, 0.0248], ["O", "2i", 0.0477, 0.002, 0.2417], ["O", "2i", 0.2947, 0.255, 0.7754], ["O", "2i", 0.4185, 0.3628, 0.2213]], "relaxed_in": "r²SCAN+U (U = 1.7 eV on Mn)", "starting_structure": "a calculated one from the Materials Project"}, "ground_state": {"method": "r²SCAN+U", "program": "dft", "energy_above_hull_meV_per_atom": 11, "magnetic_order": "ferrimagnetic"}, "notes_on_the_results": {"notes": ["The direction of the lowest principal value lies 34° from the normal to a and c.", "The conductivity would be 7% higher without four-phonon scattering, and 1% lower in the relaxation-time approximation.", "Our own correction for the longest sound waves, which phono3py's mesh samples poorly, gives 15% of the conductivity.", "The grains' walls are taken to scatter every phonon. The conductivity in grains includes 0.27 W/(m K) of tunnelling, which was calculated again with the walls' scattering added to the modes' widths. The values by axis within one grain include tunnelling.", "By the fitted force constants, the lowest optical mode at Γ is 145 cm⁻¹, with 93% of its kinetic energy on Cu; and the lowest mode of the waves that double the cell, at q = (0, 0, 1/2), is 80 cm⁻¹, with 53% of its kinetic energy on Mn and 39% on O (15% on O3 and 13% on O2). A mode can be low because its atoms are heavy, so these shares needn't show which atom is held most loosely.", "A separate calculation of its harmonic spectrum, by frozen waves, found no imaginary mode at its own wavevectors.", "The remaining notes are on the crystal's structure and ground state.", "The crystal's relaxation began in space group R-3 with 10 atoms in the primitive cell, and didn't keep that symmetry.", "The gap depends on the magnetic order: on the k-points of the final runs in r²SCAN+U, an order with opposed spins at +17.7 meV per Cu or Mn atom has a gap about 0.5 eV wider than the given order's.", "The crystal has moments on Cu, which has no U, and in our tests on such compounds so narrow a gap in r²SCAN+U was typically a seventh of HSE06's."]}, "run_times": {"this_property": ["Drawing of randomly displaced supercells: 3 s on 4 vCPUs (AMD EPYC).", "r²SCAN+U single point, 74 runs (spin-polarised): from 59 s (60 atoms, 25 k-points) to 8.5 min (100 atoms, 4×4×4 k-mesh) on 16 vCPUs (AMD EPYC), summing to 3.3 h.", "phono3py and FourPhonon, phonon Boltzmann transport with three-phonon scattering and randomly sampled four-phonon processes, after a fit of force constants to given forces (10 atoms, 891 three-phonon q-points): 9.8 min on 16 vCPUs (AMD EPYC).", "Together these used 55 vCPU-hours."]}}